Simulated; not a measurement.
{"formula": "SrLa4Y3Te8", "space_group": "R-3m", "property": "relaxed structure and formation energy", "method": {"name": "r²SCAN+rVV10", "program": "dft"}, "notes": ["A learned potential took the relaxation's first steps, and DFT finished it. No distortion of lower symmetry was looked for, except any that an order of spins or orbitals brings, so the crystal may be unstable against one.", "The values with spin–orbit coupling rest on a further run, with no atom moved. All the others leave it out.", "The hull is built from a list of measured and predicted phases of these elements, in the same method. Most of those were relaxed by a learned potential and then loosely by DFT, which in a few left the potential's cell as it was.", "In our tests the cohesive energies of 22 transition metals missed by 0.4 eV per atom on average, and a compound carries its elements' errors in proportion.", "The states at the Fermi level are averaged over about 0.1 eV.", "A label such as La1 counts that element's sites, in the structure's order.", "Our list of phases has no other structure of this formula, so none was compared."], "values": {"formation_energy_eV_per_atom": -1.736, "energy_above_hull_meV_per_atom": 32, "cohesive_energy_eV_per_atom": 4.98, "band_gap_eV": 0.0, "states_at_fermi_level_per_eV_per_atom": 0.59, "unenhanced_sommerfeld_coefficient_mJ_per_K2_per_mol_of_atoms": 1.38, "density_g_per_cm3": 6.25, "volume_Å3_per_atom": 32.06, "magnetic_order": "none", "formation_energy_with_spin_orbit_eV_per_atom": -1.728, "band_gap_with_spin_orbit_eV": 0.0, "states_at_fermi_level_with_spin_orbit_per_eV_per_atom": 0.59, "dimensions_of_bonding": 3, "is_polar": false, "nearest_neighbours_Å": {"Y–Te": 3.1, "Sr–Te": 3.17, "La–Te": 3.19}, "neighbours": {"Sr": "6 Te at 3.17 Å [SrTe₆ octahedron]", "La1": "6 Te at 3.19 Å [LaTe₆ octahedron, angles 87 to 93°]", "La2": "6 Te at 3.25 Å [LaTe₆ octahedron, angles 87 to 93°]", "Y": "6 Te (4 at 3.10 and 2 at 3.11 Å) [YTe₆ octahedron]", "Te1": "3 Y at 3.11 Å and 3 La at 3.25 Å", "Te2": "2 Y at 3.10 Å, 1 Sr at 3.17 Å and 3 La (1 at 3.19 and 2 at 3.25 Å)"}, "lowest_mixture_of_other_formulas": [{"formula": "LaTe", "space_group": "Fm-3m", "share_of_atoms": 0.5, "formation_energy_eV_per_atom": -1.842, "structure_is_from": "the Materials Project"}, {"formula": "YTe", "space_group": "P6_3/mmc", "share_of_atoms": 0.375, "formation_energy_eV_per_atom": -1.578, "structure_is_by_analogy": true}, {"formula": "SrTe", "space_group": "Fm-3m", "share_of_atoms": 0.125, "formation_energy_eV_per_atom": -2.04, "structure_is_from": "the Materials Project"}], "energy_above_that_mixture_meV_per_atom": 32}, "structure": {"cell": {"a": 8.936, "c": 22.256}, "sites": [["Sr", "3a", 0, 0, 0], ["La", "3b", 0, 0, 0.5], ["La", "9d", 0.5, 0, 0.5], ["Y", "9e", 0.5, 0, 0], ["Te", "6c", 0, 0, 0.2556], ["Te", "18h", 0.163, 0.837, 0.5874]], "relaxed_in": "r²SCAN+rVV10", "before_relaxation": {"source": "a calculated one from the Alexandria database", "space_group": "R-3m", "cell": {"a": 9.004, "c": 22.217}, "sites": [["Sr", "3a", 0, 0, 0], ["La", "3b", 0, 0, 0.5], ["La", "9d", 0.5, 0, 0.5], ["Y", "9e", 0.5, 0, 0], ["Te", "6c", 0, 0, 0.2553], ["Te", "18h", 0.1629, 0.8371, 0.587]]}}, "notes_on_the_results": {"notes": ["Through its 6 Te, Sr shares edges with 6 La and 6 Y, and corners with 6 La. Through its 6 Te, La1 shares edges with 6 La and 6 Y, and corners with 6 Sr. Through its 6 Te, La2 shares edges with 2 Sr, 6 La and 4 Y, and corners with 6 Y. Through its 6 Te, Y shares edges with 2 Sr, 6 La and 4 Y, and corners with 6 La.", "The formation energy is relative to fcc Sr (ferromagnetic in r²SCAN+rVV10, unlike the real metal; the moments lower that metal by about 8 meV per Sr atom), double hcp La, hcp Y (ferromagnetic in r²SCAN+rVV10, unlike the real metal; the moments lower that metal by about 40 meV per Y atom) and trigonal Te.", "The YTe in the mixture lies 35 meV per atom below a measured form, which is in space group Fm-3m (COD 9008769).", "No lower state came from starting with parallel or opposed spins."], "on_the_method": {"known_error": "On compounds with a large volume per atom in our tests, it missed measured formation enthalpies by 0.06 eV per atom and volumes by 1.7% on average. Its competing phases and elements may have used any of our builds. Put on one zero, their energies agreed within 0.13 meV per atom in nine of ten, but about one magnetic run in fifty ended in another state."}}, "run_times": {"relaxation_and_ground_state": ["The learned potential PET-MAD, first guess at the structure, which DFT may not use (16 atoms): 12 s on 4 vCPUs (AMD EPYC).", "r²SCAN+rVV10 single point, 2 runs (16 atoms): 23 s (4×4×4 k-mesh, light settings) and 24 s (3×3×3 k-mesh, spin-polarised) on 4 vCPUs (AMD EPYC).", "r²SCAN+rVV10 single point, 9 runs: from 12 s (16 atoms, 4×4×4 k-mesh, spin-polarised, light settings) to 26 s (16 atoms, 432 k-points) on 16 vCPUs (AMD EPYC), summing to 2.6 min.", "r²SCAN+rVV10 relaxation, 2 runs (16 atoms, 5 steps): 15 s (80 k-points) and 36 s (432 k-points) on 16 vCPUs (AMD EPYC).", "r²SCAN+rVV10 single point with band energies (16 atoms, 108 k-points, bands at 60 k-points): 20 s on 16 vCPUs (AMD EPYC).", "r²SCAN+rVV10 single point with density of states (16 atoms, 50 k-points, 400-point k-mesh for the density of states): 16 s on 16 vCPUs (AMD EPYC).", "r²SCAN+rVV10+SOC single point with density of states (16 atoms, 50 k-points, 400-point k-mesh for the density of states): 48 s on 16 vCPUs (AMD EPYC).", "Together these used 82 vCPU-minutes."]}}